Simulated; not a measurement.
{"formula": "ScFeGa", "space_group": "Imma", "property": "electric field gradients and quadrupole couplings", "method": {"name": "r²SCAN", "program": "dft", "known_error": "In our tests on 74 crystals, none a known magnet or with a U, 83 quadrupole couplings lay typically 10% from the measured ones, but small ones can be far off, and in four salts with nearly degenerate d orbitals Fe's Mössbauer splittings were mostly 1.6 to 3 times too large."}, "notes": ["The gradients are for atoms at rest. Vzz is the tensor's principal value of largest size. A coupling is the size of eQVzz/h, for the isotope's tabulated quadrupole moment Q (Stone, IAEA, INDC(NDS)-0833, 2021).", "The gradients are those of the magnetic state, whose order, uneven filling of the orbitals or slight distortion can give a site a gradient or an asymmetry that the structure's symmetry forbids. Where it makes a site's atoms differ, the largest is given. An NQR line leaves out the hyperfine field of that order, which would split it.", "The remaining notes are on the crystal's structure and ground state.", "r²SCAN puts the magnetic metals Cr, Fe and Co too low in energy beside many of their compounds, so one that has been made can seem unstable, most of all where that element is among its competing phases.", "r²SCAN can give a metal moments that are too large, or that the real one lacks, and can choose the wrong order."], "caution": "Some of these results are doubtful; see the notes after them.", "structure": {"cell": {"a": 5.059, "b": 5.204, "c": 7.193}, "sites": [["Sc", "4e", 0, 0.25, 0.6164], ["Fe", "4c", 0.25, 0.25, 0.25], ["Ga", "4a", 0, 0, 0]], "relaxed_in": "r²SCAN", "starting_structure": "a calculated one from the Alexandria database"}, "values": {"sites": {"Sc": {"Vzz_1e21_V_per_m2": 1.16, "asymmetry": 0.6, "isotope": "45Sc", "quadrupole_coupling_size_MHz": 6.19, "highest_NQR_line_MHz": 1.28}, "Fe": {"Vzz_1e21_V_per_m2": -4.52, "asymmetry": 0.3}, "Ga": {"Vzz_1e21_V_per_m2": 6.57, "asymmetry": 0.42, "Vzz_axis": "at 77° to its shortest bond (to Fe)", "isotope": "69Ga", "quadrupole_coupling_size_MHz": 27.2, "highest_NQR_line_MHz": 14.0}}}, "ground_state": {"method": "r²SCAN", "program": "dft", "energy_above_hull_meV_per_atom": 35, "magnetic_order": "ferromagnetic"}, "notes_on_the_results": {"notes": ["By Löwdin's projections, Ga's p orbital along the axis of Vzz holds 0.80 electrons, and the two across it 1.02 each on average. These counts move charge from anions to cations, so they compare only between sites with like neighbours, and to about 0.03 electron. In our tests such counts followed large changes of a gradient, but not always those of about 10%.", "At Sc and Fe, a coarser mesh of k-points may change the gradient by up to a quarter, or by 0.04 × 10²¹ V/m² where it is small."]}, "run_times": {"this_property": ["r²SCAN single point with electric field gradients, 2 runs (6 atoms, spin-polarised): 34 s (1,944 k-points) and 70 s (16×16×16 k-mesh) on 16 vCPUs (AMD EPYC).", "r²SCAN single point (6 atoms, 1,024 k-points, spin-polarised): 27 s on 16 vCPUs (AMD EPYC).", "Together these used 35 vCPU-minutes."]}}